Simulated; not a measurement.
{"formula": "ScVO2(SeO3)2", "space_group": "P2_1/c", "property": "point defect", "of": {"defect": "interstitial H"}, "method": {"name": "DD-RSH-CAM supercell at one k-point, with the atoms held where r²SCAN left them after a search in PBEsol, and corrected for its size", "program": "Our DFT code for the hybrid's energies, with VASP 6.6.1 for the search and the defect's orbitals, our DFT code for the band gap and the permittivities, and pydefect 0.10.1 for the correction", "known_error": "This sort of defect wasn't checked systematically, but donors' levels deeper than 0.1 eV were 0.4 eV from measured ones on average, and anion vacancies' 0.2 eV. Those checks against measurement, and any on this hybrid's levels in the notes, took its energies from VASP, and weren't repeated with our DFT code's, which are used here."}, "notes": ["Charges from +1 to −1 were calculated, in a supercell of 96 atoms whose images lie 9.2 Å apart. There, at one mean-value k-point, away from Γ, VASP relaxed eleven defect structures with PBEsol, and then, with r²SCAN, the best at each charge that the defect held. A relaxation stops, often at its first step in the second functional, once it is predicted to gain under 4 meV more in the first or 8 meV in the second, and that gain is counted. One that runs out of steps may have up to 50 meV left. The size correction (after Kumagai and Oba) uses a static permittivity of 7.0 to 10.4 by axis.", "Only its likeliest places were calculated, so a lower one may have been missed. Only the nearest neighbours are listed, so longer bonds may be left out.", "The remaining notes are on the crystal's structure and ground state.", "A real form can lie above another if it is made at high pressure or temperature. DFT can also misrank two forms, as r²SCAN puts rutile above anatase, and hcp Co above bcc.", "In our tests on thirteen oxides of pentavalent V, the gap in r²SCAN was from 13% narrower than the measured one to 30% wider, and more often wider."], "caution": "Some of these results are doubtful; see the notes after them.", "values": {"host_band_gap_eV": 5.75, "stable_charges": [1, 0], "transition_levels": [{"charges": "+1/0", "above_valence_band_eV": 1.41, "below_conduction_band_eV": 4.34}]}, "structure": {"cell": {"a": 6.621, "b": 15.919, "c": 6.683, "beta": 92.87}, "sites": [["Sc", "4e", 0.0584, 0.1983, 0.3555], ["V", "4e", 0.3314, 0.0166, 0.3152], ["Se", "4e", 0.0417, 0.1049, 0.851], ["Se", "4e", 0.4338, 0.684, 0.9731], ["O", "4e", 0.0247, 0.1766, 0.0361], ["O", "4e", 0.07, 0.1818, 0.6776], ["O", "4e", 0.1205, 0.0688, 0.3676], ["O", "4e", 0.2088, 0.5809, 0.6926], ["O", "4e", 0.2511, 0.6836, 0.1374], ["O", "4e", 0.37, 0.2177, 0.3828], ["O", "4e", 0.4242, 0.0618, 0.1301], ["O", "4e", 0.4956, 0.5723, 0.9694]], "relaxed_in": "r²SCAN", "starting_structure": "a measured one from the Crystallography Open Database"}, "ground_state": {"method": "r²SCAN", "program": "our DFT code", "energy_above_hull_meV_per_atom": 7, "magnetic_order": "none"}, "notes_on_the_results": {"notes": ["VASP then ran DD-RSH-CAM on three of the defect's structures and on the perfect cell, with the atoms held. Those are the states that were stable in r²SCAN or might become so, and the hybrid hasn't tested any other charge. The valence-band top is the perfect cell's highest level, moved by r²SCAN's step from its k-point to the true top, and the gap of 5.7 eV is DD-RSH-CAM's by our DFT code. DD-RSH-CAM's share of exact exchange falls from 100% at short range to 28% at long range, which is the inverse of the crystal's electronic permittivity, and is half way between at 0.4 Å. Where a band edge is made of d levels whose shell isn't full, DD-RSH-CAM's gap can be far too wide: by 1 to 3 eV in the monoxides from MnO to NiO (Liu et al., 2020, J. Phys.: Condens. Matter 32, 015502). In our tests it is 0.7 eV too wide in TiO₂, whose shell is empty, and in LiCoO₂, whose cobalt has no moment, it is 6.5 eV where HSE06 gives 4.2. Our DFT code then ran each of VASP's DD-RSH-CAM supercells again, with its own PAW files, starting from VASP's spins, and sought no other spin. The hybrid's energies and forces, the potentials for its size corrections and the perfect cell's levels are all our DFT code's. VASP's runs give only the shapes and heights of the defect's orbitals, which decide whether a state counts, and the atoms' shares of the spin.", "As the Fermi level rises through the gap, the defect's charge goes from +1 to 0. (+1/0) lies 1.41 eV above the valence-band top and 4.34 eV below the conduction-band bottom. No negative state was found to be stable in the gap.", "Counting from the valence-band top, the study from r²SCAN's energies, in HSE06's gap of 4.0 eV, has (+1/0) at 2.04 eV. That puts (+1/0) 1.92 eV below HSE06's conduction-band bottom.", "At a charge of +1, it has 1 O at 1.01 Å. At a charge of 0, with one unpaired electron and 84% of the atoms' spin on one V, it has 1 O at 0.97 Å.", "At a charge of 0, DD-RSH-CAM leaves a force of 2.7 eV/Å, net of any in the perfect cell, on an atom, so that state might gain up to some tenths of an eV by relaxing.", "The remaining notes are on the crystal's structure and ground state.", "The crystal lies 7 meV per atom above another structure of this formula, a measured one (COD 4336278) in space group P2_1/c too but with its atoms arranged differently."]}, "run_times": {"this_property": ["Our DFT code, r²SCAN DFPT permittivity and Born charges with their ground state (48 atoms, 24 k-points, further k-points of its own for the field's response): 56 s on 16 vCPUs (AMD EPYC).", "Our DFT code, RPA@r²SCAN dielectric matrix at one q-point with its ground state (48 atoms, 2 k-points, 2,935 empty bands, 100 eV screening cutoff): 4.7 min on 16 vCPUs (AMD EPYC).", "Our DFT code, DD-RSH-CAM single point (48 atoms, 16 k-points): 8.1 min on 32 vCPUs (AMD EPYC).", "Our DFT code, DD-RSH-CAM's screened stand-in single point with band energies (48 atoms, 16 k-points, bands at 1 k-point): 9.7 min on 32 vCPUs (AMD EPYC).", "Our DFT code, r²SCAN single point (48 atoms, 16 k-points): 14 s on 16 vCPUs (AMD EPYC).", "Our DFT code, HSE06 single point with band energies (48 atoms, 16 k-points, bands at 1 k-point): 7.8 min on 32 vCPUs (AMD EPYC).", "Our DFT code, r²SCAN single point with band energies (48 atoms, 30 k-points, bands at 4 k-points): 20 s on 16 vCPUs (AMD EPYC).", "Our DFT code, r²SCAN DFPT Γ-point phonons, permittivity and Born charges with their ground state (48 atoms, 24 k-points, further k-points of its own for the field's response): 5.2 min on 16 vCPUs (AMD EPYC).", "pydefect, finite-size charge corrections, 15 runs: 3 to 7 s each on 4 vCPUs, summing to 54 s.", "Our DFT code, DD-RSH-CAM single point of a supercell, 4 runs (1 k-point): from 8.8 min (96 atoms) to 17 min (97 atoms) on 4 vCPUs (Intel Xeon), summing to 54 min.", "Its runs, timed or not, include those on the perfect crystal, and the semilocal search for the defect's structures."]}}